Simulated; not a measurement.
{"material": "amorphous Be₀.₉Ga₀.₁O₁.₀₅ on GaN", "family": "amorphous insulators on GaN and silicon carbide", "design": {"channel": "GaN", "host": "Be", "guest": "Ga", "share": 0.1, "nitrogen": 0}, "what": "one cell of amorphous Be₀.₉Ga₀.₁O₁.₀₅", "formula": "Be68Ga8O80", "method": "Quenched from the melt with the learned potential PET-MAD, which also gave the vibrations, and relaxed with its cell in r²SCAN (our DFT code). The gap with vibrations is from one snapshot, so its difference from the gap at rest is noisy. A gap is at Γ. It passes over one filled level for every 20 anions, and up to as many empty ones that are spread over fewer than ten atoms. The optical permittivity is from r²SCAN in VASP.", "check_against_measurements": {"summary": "Barriers for holes were compared with 18 photoemission values from three groups, mostly of simple oxides on GaN. A change of insulator within one group's values was 0.63 eV off, against 1.03 eV for predicting no change, but among the metal oxides alone it was hardly better than predicting no change. Barriers for electrons failed the same check (1.6 eV off, no better than no change), and oxynitrides, the interface's own dipole and the other properties are unchecked.", "properties": {"barrier for holes": {"bar": "missed, with an error in a change of 0.63 eV, where 0.5 was allowed and predicting no change gives 1.03", "least_change_taken_as_resolved": "0.65 eV"}}, "failed": {"barrier for electrons": "an error in a change of 1.63 eV, against a bar of 0.50 and 1.60 for predicting no change"}}, "known_limit": "Against 12 measured cases on GaN and SiC, ten of this method's conduction edges were within about 0.8 eV, as often high as low. MgO's was about 3 eV too low, and that of an oxide of Al and Ti 1.5 eV too high. So a change in the barrier for electrons between insulators was no better than predicting none.", "caveats": ["By our own rule, a cell is partly crystallised if its cations' strongest Bragg peak is over half a perfect crystal's. Glassy ones have 0.15 to 0.4 of it, and some lie between.", "The hybrid's gaps of these glasses can miss those of real films by about 2 eV either way. Silica's is 9.9 eV against a measured 8.9 (Afanas'ev and Stesmans, 2000), and MgO's barriers on GaN are 2.3 eV for holes and 0.1 for electrons, against a measured 1.2 and 2.8 (Supardan and colleagues, 2019)."], "quench_ps": 15.3, "partly_crystallised": false, "density_g_cm3": 2.84, "optical_permittivity_zz": 2.766, "gap_ev": {"r2scan": 4.542, "hse06": 5.742, "dielectric_dependent_pbe0": 7.645, "dielectric_dependent_pbe0_with_vibrations": 7.408}, "cations": {"Be": {"anions_around": 3.559, "median_bond_angstrom": 1.612}, "Ga": {"anions_around": 4.25, "median_bond_angstrom": 1.858}}, "largest_force_left_ev_angstrom": 0.037, "structure_from_learned_potential": {"lattice_angstrom": [[11.288, 0.0, 0.0], [0.0, 11.288, 0.0], [0.0, 0.0, 11.288]], "sites_fractional": [["O", 0.5055, 0.8266, 0.284], ["Be", 0.9005, 0.0386, 0.7899], ["O", 0.4815, 0.4359, 0.0575], ["O", 0.3213, 0.6269, 0.0302], ["O", 0.3712, 0.0795, 0.3201], ["Be", 0.0896, 0.7236, 0.2058], ["Be", 0.4221, 0.4109, 0.5244], ["O", 0.0948, 0.208, 0.9843], ["Be", 0.2144, 0.5719, 0.8027], ["Be", 0.6117, 0.4152, 0.1063], ["O", 0.6795, 0.8061, 0.1266], ["Be", 0.9004, 0.284, 0.3308], ["O", 0.4727, 0.1546, 0.1006], ["Be", 0.3704, 0.855, 0.2465], ["O", 0.3217, 0.2643, 0.9961], ["O", 0.7406, 0.3645, 0.6786], ["Ga", 0.1484, 0.3845, 0.714], ["Be", 0.0125, 0.0869, 0.3643], ["Be", 0.7097, 0.2203, 0.7391], ["O", 0.4841, 0.7682, 0.6656], ["Be", 0.4419, 0.567, 0.0496], ["O", 0.479, 0.4444, 0.3975], ["Be", 0.7025, 0.0566, 0.9197], ["Be", 0.1457, 0.0566, 0.1941], ["O", 0.9365, 0.7883, 0.9244], ["O", 0.4534, 0.3051, 0.802], ["Ga", 0.8629, 0.1584, 0.5654], ["O", 0.0235, 0.6938, 0.5399], ["O", 0.8644, 0.6507, 0.3696], ["O", 0.6496, 0.9388, 0.6514], ["Be", 0.5838, 0.8326, 0.598], ["Be", 0.8098, 0.5424, 0.9914], ["Be", 0.5917, 0.9163, 0.37], ["O", 0.2585, 0.7315, 0.5696], ["Be", 0.7387, 0.3162, 0.2223], ["Be", 0.6125, 0.053, 0.5747], ["Be", 0.4034, 0.1457, 0.9856], ["Be", 0.2082, 0.8861, 0.0574], ["O", 0.6837, 0.2639, 0.0978], ["O", 0.0933, 0.818, 0.7447], ["O", 0.7117, 0.4597, 0.024], ["O", 0.2256, 0.3081, 0.3816], ["Be", 0.2876, 0.3733, 0.2708], ["Be", 0.3756, 0.5425, 0.3957], ["Be", 0.9969, 0.2794, 0.9209], ["O", 0.8428, 0.1629, 0.7264], ["Be", 0.4801, 0.1018, 0.3979], ["O", 0.2717, 0.838, 0.3488], ["O", 0.619, 0.6297, 0.3147], ["O", 0.91, 0.0041, 0.3149], ["O", 0.6576, 0.1752, 0.8663], ["Be", 0.6779, 0.1895, 0.401], ["Be", 0.138, 0.264, 0.2711], ["O", 0.8305, 0.5507, 0.8525], ["Ga", 0.7257, 0.6472, 0.4621], ["O", 0.5211, 0.6812, 0.077], ["O", 0.6992, 0.6103, 0.6348], ["Be", 0.1082, 0.9493, 0.8003], ["Be", 0.1947, 0.6647, 0.0059], ["O", 0.8666, 0.6197, 0.0895], ["Be", 0.8189, 0.4072, 0.548], ["O", 0.0172, 0.2138, 0.3037], ["Be", 0.5863, 0.7326, 0.2009], ["O", 0.7244, 0.1122, 0.5019], ["O", 0.2228, 0.1659, 0.1769], ["Ga", 0.8751, 0.4097, 0.7773], ["O", 0.5311, 0.9993, 0.4687], ["Be", 0.4201, 0.3189, 0.0908], ["Be", 0.7695, 0.9459, 0.7018], ["O", 0.1379, 0.0182, 0.3262], ["Be", 0.5095, 0.332, 0.3132], ["O", 0.2681, 0.5095, 0.3048], ["O", 0.2664, 0.4223, 0.8228], ["Be", 0.9449, 0.8923, 0.2508], ["O", 0.6745, 0.0322, 0.05], ["O", 0.3782, 0.2838, 0.5637], ["O", 0.2125, 0.961, 0.9097], ["Be", 0.9044, 0.745, 0.0551], ["O", 0.3225, 0.9313, 0.6754], ["Be", 0.9879, 0.9218, 0.0167], ["O", 0.7768, 0.2035, 0.3047], ["Be", 0.3582, 0.8072, 0.6358], ["Be", 0.367, 0.1643, 0.2117], ["Be", 0.7533, 0.3292, 0.9992], ["Be", 0.2701, 0.596, 0.615], ["Be", 0.6532, 0.473, 0.6085], ["O", 0.629, 0.7869, 0.4707], ["Be", 0.6304, 0.7464, 0.0166], ["Ga", 0.3592, 0.9417, 0.8356], ["O", 0.6247, 0.3986, 0.2488], ["O", 0.0738, 0.4749, 0.4584], ["O", 0.5752, 0.1721, 0.6673], ["Be", 0.1131, 0.1436, 0.5875], ["O", 0.1373, 0.763, 0.0851], ["O", 0.5502, 0.2172, 0.3797], ["O", 0.1022, 0.9876, 0.0869], ["O", 0.7029, 0.7531, 0.8989], ["Be", 0.0365, 0.5588, 0.572], ["O", 0.8638, 0.3103, 0.9283], ["Be", 0.6818, 0.9382, 0.1498], ["Be", 0.256, 0.062, 0.387], ["O", 0.0612, 0.5898, 0.2204], ["Be", 0.6118, 0.1481, 0.0871], ["O", 0.3971, 0.3067, 0.2272], ["Be", 0.0118, 0.3717, 0.5238], ["Be", 0.2622, 0.246, 0.5061], ["O", 0.4133, 0.669, 0.4177], ["O", 0.1204, 0.9012, 0.5269], ["Be", 0.8101, 0.8374, 0.8896], ["O", 0.9135, 0.8641, 0.1217], ["Be", 0.4829, 0.2776, 0.6512], ["O", 0.3059, 0.497, 0.5204], ["Be", 0.3386, 0.3212, 0.8749], ["Be", 0.5301, 0.7228, 0.3817], ["Be", 0.6094, 0.4909, 0.3527], ["Be", 0.789, 0.0601, 0.303], ["O", 0.6793, 0.983, 0.2804], ["O", 0.9996, 0.0094, 0.8921], ["Be", 0.2035, 0.4505, 0.4298], ["O", 0.0379, 0.8016, 0.3155], ["O", 0.8919, 0.3046, 0.4807], ["Ga", 0.6951, 0.625, 0.7956], ["O", 0.8609, 0.3948, 0.2479], ["Be", 0.3085, 0.7464, 0.4398], ["O", 0.002, 0.0949, 0.5106], ["O", 0.3386, 0.864, 0.111], ["Be", 0.2182, 0.9897, 0.606], ["O", 0.4352, 0.0824, 0.8706], ["O", 0.3412, 0.61, 0.7442], ["O", 0.8989, 0.9555, 0.6655], ["O", 0.5206, 0.4312, 0.6276], ["O", 0.1697, 0.3699, 0.1716], ["Be", 0.4518, 0.7036, 0.7887], ["O", 0.1157, 0.0457, 0.6913], ["Be", 0.1599, 0.4999, 0.2189], ["O", 0.9322, 0.4643, 0.618], ["Be", 0.1419, 0.8851, 0.383], ["O", 0.0276, 0.354, 0.8104], ["Ga", 0.8999, 0.5499, 0.2375], ["O", 0.1234, 0.285, 0.5889], ["Be", 0.0486, 0.7389, 0.8458], ["O", 0.1449, 0.5453, 0.674], ["O", 0.5397, 0.5908, 0.8362], ["Be", 0.5316, 0.1666, 0.8061], ["O", 0.2366, 0.1048, 0.5164], ["Be", 0.1155, 0.7806, 0.6047], ["Be", 0.9795, 0.7129, 0.4154], ["O", 0.1319, 0.6378, 0.89], ["Ga", 0.4455, 0.4768, 0.7677], ["O", 0.7815, 0.9661, 0.8458], ["O", 0.7081, 0.4729, 0.472], ["O", 0.4171, 0.7992, 0.8909], ["Be", 0.1914, 0.2592, 0.0712], ["Be", 0.1056, 0.0702, 0.9654], ["Be", 0.3952, 0.7574, 0.0285], ["Be", 0.0169, 0.9758, 0.5955]]}, "structure_after_r2scan": {"lattice_angstrom": [[11.435, 0.114, 0.036], [0.114, 11.251, 0.081], [0.036, 0.081, 11.14]], "sites_fractional": [["O", 0.5059, 0.8307, 0.2835], ["Be", 0.9003, 0.0363, 0.7915], ["O", 0.48, 0.4434, 0.0539], ["O", 0.3241, 0.6327, 0.0307], ["O", 0.3711, 0.081, 0.3273], ["Be", 0.0888, 0.7248, 0.2021], ["Be", 0.4217, 0.4104, 0.5223], ["O", 0.0994, 0.2087, 0.9821], ["Be", 0.2155, 0.5632, 0.8074], ["Be", 0.6087, 0.4123, 0.1024], ["O", 0.6821, 0.8043, 0.1264], ["Be", 0.9012, 0.2842, 0.3264], ["O", 0.4723, 0.1304, 0.1096], ["Be", 0.3717, 0.8598, 0.2477], ["O", 0.3289, 0.2648, 0.9985], ["O", 0.7403, 0.3636, 0.6775], ["Ga", 0.1423, 0.3835, 0.7181], ["Be", 0.014, 0.0875, 0.3634], ["Be", 0.7122, 0.2215, 0.7394], ["O", 0.4808, 0.7691, 0.6638], ["Be", 0.4448, 0.5756, 0.0469], ["O", 0.4776, 0.4447, 0.3939], ["Be", 0.7068, 0.0587, 0.9227], ["Be", 0.1471, 0.0602, 0.1963], ["O", 0.9296, 0.7754, 0.916], ["O", 0.4537, 0.3089, 0.801], ["Ga", 0.863, 0.1609, 0.5638], ["O", 0.0234, 0.6957, 0.5415], ["O", 0.8658, 0.6518, 0.3695], ["O", 0.6529, 0.9347, 0.6536], ["Be", 0.5813, 0.8348, 0.5981], ["Be", 0.8056, 0.537, 0.9902], ["Be", 0.595, 0.9147, 0.3744], ["O", 0.2584, 0.7303, 0.5723], ["Be", 0.7373, 0.3169, 0.2205], ["Be", 0.6159, 0.0526, 0.5769], ["Be", 0.4085, 0.1416, 0.9926], ["Be", 0.2091, 0.8897, 0.0571], ["O", 0.6733, 0.262, 0.0985], ["O", 0.0954, 0.8164, 0.7487], ["O", 0.7071, 0.4552, 0.0182], ["O", 0.2266, 0.3081, 0.3819], ["Be", 0.2885, 0.3729, 0.2699], ["Be", 0.3741, 0.5432, 0.3919], ["Be", 0.9948, 0.2795, 0.9252], ["O", 0.8433, 0.1624, 0.7269], ["Be", 0.4806, 0.1026, 0.4012], ["O", 0.2736, 0.8424, 0.3519], ["O", 0.6182, 0.6314, 0.3142], ["O", 0.9144, 0.0048, 0.3122], ["O", 0.6587, 0.1781, 0.8677], ["Be", 0.6787, 0.1878, 0.399], ["Be", 0.1403, 0.2647, 0.2711], ["O", 0.8265, 0.5487, 0.8504], ["Ga", 0.7249, 0.6481, 0.459], ["O", 0.5213, 0.6879, 0.0759], ["O", 0.6954, 0.609, 0.6312], ["Be", 0.1077, 0.9466, 0.8032], ["Be", 0.1979, 0.6672, 0.0053], ["O", 0.8607, 0.6161, 0.0869], ["Be", 0.8197, 0.4092, 0.5438], ["O", 0.0197, 0.2152, 0.2995], ["Be", 0.5862, 0.735, 0.2004], ["O", 0.7268, 0.1117, 0.5025], ["O", 0.2266, 0.1652, 0.177], ["Ga", 0.8717, 0.4085, 0.7761], ["O", 0.5341, 0.0, 0.473], ["Be", 0.4081, 0.3384, 0.0884], ["Be", 0.7716, 0.9449, 0.7021], ["O", 0.1392, 0.0194, 0.3287], ["Be", 0.5108, 0.3323, 0.3094], ["O", 0.2673, 0.5106, 0.3012], ["O", 0.256, 0.4158, 0.8283], ["Be", 0.9475, 0.8906, 0.2505], ["O", 0.6816, 0.0324, 0.0542], ["O", 0.3803, 0.2817, 0.5625], ["O", 0.2121, 0.9655, 0.9112], ["Be", 0.9012, 0.7408, 0.05], ["O", 0.319, 0.932, 0.6758], ["Be", 0.99, 0.9317, 0.0266], ["O", 0.7786, 0.2028, 0.3033], ["Be", 0.355, 0.8073, 0.637], ["Be", 0.3712, 0.1605, 0.2118], ["Be", 0.7467, 0.3215, 0.9958], ["Be", 0.2691, 0.5929, 0.617], ["Be", 0.653, 0.4715, 0.6049], ["O", 0.6266, 0.7884, 0.4696], ["Be", 0.6306, 0.7504, 0.0148], ["Ga", 0.3586, 0.947, 0.8358], ["O", 0.6242, 0.4006, 0.247], ["O", 0.0743, 0.4768, 0.4561], ["O", 0.5765, 0.1716, 0.6674], ["Be", 0.1098, 0.1461, 0.5879], ["O", 0.1399, 0.7677, 0.0821], ["O", 0.5522, 0.2152, 0.3757], ["O", 0.1005, 0.9913, 0.0918], ["O", 0.6989, 0.7567, 0.8942], ["Be", 0.0366, 0.5598, 0.5726], ["O", 0.862, 0.3028, 0.9339], ["Be", 0.6872, 0.9353, 0.1532], ["Be", 0.2563, 0.0585, 0.3907], ["O", 0.0591, 0.5909, 0.2145], ["Be", 0.6084, 0.1417, 0.0961], ["O", 0.399, 0.3067, 0.2232], ["Be", 0.0114, 0.3735, 0.5226], ["Be", 0.2668, 0.2432, 0.5055], ["O", 0.4128, 0.6687, 0.415], ["O", 0.1198, 0.9015, 0.529], ["Be", 0.8092, 0.8344, 0.8865], ["O", 0.9164, 0.8591, 0.1204], ["Be", 0.4843, 0.2771, 0.6501], ["O", 0.3055, 0.4966, 0.5191], ["Be", 0.3381, 0.3198, 0.8725], ["Be", 0.5281, 0.7244, 0.3817], ["Be", 0.6083, 0.492, 0.3511], ["Be", 0.7919, 0.0582, 0.3051], ["O", 0.6859, 0.9787, 0.2853], ["O", 0.9988, 0.0068, 0.8974], ["Be", 0.2033, 0.4509, 0.4305], ["O", 0.0412, 0.8011, 0.3157], ["O", 0.8936, 0.3068, 0.4773], ["Ga", 0.6943, 0.6272, 0.7932], ["O", 0.8591, 0.3944, 0.243], ["Be", 0.3087, 0.7462, 0.4412], ["O", 0.0017, 0.0961, 0.5102], ["O", 0.3373, 0.8688, 0.1116], ["Be", 0.2138, 0.9895, 0.6084], ["O", 0.4375, 0.0844, 0.8713], ["O", 0.3418, 0.6026, 0.7469], ["O", 0.8995, 0.9534, 0.6658], ["O", 0.5222, 0.43, 0.6229], ["O", 0.173, 0.371, 0.1688], ["Be", 0.4514, 0.7046, 0.7897], ["O", 0.1115, 0.0458, 0.6941], ["Be", 0.1594, 0.5014, 0.2155], ["O", 0.9302, 0.4661, 0.6152], ["Be", 0.1423, 0.8851, 0.3841], ["O", 0.0215, 0.3577, 0.8147], ["Ga", 0.8995, 0.5494, 0.2358], ["O", 0.1177, 0.2864, 0.5912], ["Be", 0.0467, 0.7327, 0.8469], ["O", 0.1444, 0.5445, 0.6743], ["O", 0.541, 0.5934, 0.8356], ["Be", 0.5349, 0.1665, 0.8076], ["O", 0.2339, 0.1055, 0.5193], ["Be", 0.1151, 0.7797, 0.6075], ["Be", 0.9798, 0.7123, 0.4152], ["O", 0.1329, 0.6322, 0.8937], ["Ga", 0.4542, 0.4779, 0.7667], ["O", 0.7833, 0.967, 0.8475], ["O", 0.7084, 0.4721, 0.4684], ["O", 0.4151, 0.8018, 0.8896], ["Be", 0.1945, 0.2584, 0.0693], ["Be", 0.1078, 0.0707, 0.9647], ["Be", 0.3945, 0.763, 0.029], ["Be", 0.016, 0.9763, 0.5965]]}, "run_times": ["r²SCAN and HSE06 on the channel's crystal in our DFT code (4 atoms): 11 s on 16 vCPUs (Intel Xeon).", "melt, quench and vibrations of the glass with PET-MAD, 6 runs (156 atoms): 3,368 to 5,011 s each on 4 vCPUs (AMD EPYC).", "r²SCAN relaxation of the glass in our DFT code, 6 runs (156 atoms): 132 to 543 s each on 16 vCPUs (AMD EPYC, Intel Xeon).", "levels of the glass in our DFT code, once with HSE06 and twice with dielectric-dependent PBE0, 6 runs (156 atoms): 239 to 537 s each on 16 vCPUs (AMD EPYC, Intel Xeon).", "melt and quench of the insulator on the channel with PET-MAD, 10 runs (333 atoms): 905 to 2,586 s each on 16 vCPUs (AMD EPYC, Intel Xeon).", "r²SCAN relaxation of the stack in our DFT code, 10 runs (423 atoms): 280 to 641 s each on 16 vCPUs (AMD EPYC, Intel Xeon)."]}